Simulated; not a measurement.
{"formula": "Mo2S3", "space_group": "P2_1/m", "property": "relaxed structure and ground state", "method": {"name": "r²SCAN+rVV10", "program": "dft", "in_general": "The crystal is relaxed with density functional theory in a plane-wave PAW code, using r²SCAN+rVV10, with spin. That is r²SCAN, a meta-GGA functional, with the nonlocal rVV10 term for dispersion forces. DFT starts from a learned potential's guess (PET-MAD or PET-OMat) where that lies near the starting structure, and from the starting structure too where the guess goes far. A few collinear magnetic orders are tried wherever a moment survives, and the relaxation keeps the starting symmetry unless such an order lowers it. All this is at 0 K, for perfectly ordered crystals, without zero-point energy, spin–orbit coupling or a Hubbard U.", "caveats": ["The ground state's runs didn't search the filling of the open d or f shell, so a state of lower energy, perhaps with a gap, may have been missed."]}, "values": {"volume_Å3_per_atom": 16.47, "density_g_per_cm3": 5.81, "formation_energy_eV_per_atom": -0.841, "cohesive_energy_eV_per_atom": 5.09, "band_gap_eV": 0.0, "magnetic_order": "ferromagnetic", "net_spin_moment_μB_per_formula_unit": 0.17, "largest_atomic_spin_moment_μB": 0.1}, "structure": {"cell": {"a": 6.107, "b": 3.196, "c": 8.648, "beta": 102.53}, "sites": [["Mo", "2e", 0.1076, 0.25, 0.1237], ["Mo", "2e", 0.314, 0.25, 0.5113], ["S", "2e", 0.5047, 0.25, 0.303], ["S", "2e", 0.725, 0.25, 0.0152], ["S", "2e", 0.9719, 0.25, 0.6581]], "relaxed_in": "r²SCAN+rVV10", "starting_structure": "a measured one from the Crystallography Open Database", "before_relaxation": {"space_group": "P2_1/m", "cell": {"a": 6.092, "b": 3.208, "c": 8.634, "beta": 102.43}, "sites": [["Mo", "2e", 0.108, 0.25, 0.132], ["Mo", "2e", 0.31, 0.25, 0.509], ["S", "2e", 0.505, 0.25, 0.303], ["S", "2e", 0.729, 0.25, 0.016], ["S", "2e", 0.963, 0.25, 0.661]]}}, "measured": ["Measured at an unlisted temperature: a = 6.092 Å, b = 3.208 Å, c = 8.634 Å and β = 102.43° (Journal of Solid State Chemistry 2, 188, 1970; COD 1527605). The relaxed volume is the same. In the measured cell, the relaxed fractional coordinates put every atom within 0.08 Å of its measured place. One Mo atom's 2 nearest Mo in the measured crystal lie at a mean of 2.87 Å, and in the relaxed one the same atoms lie at a mean of 2.76 Å. Either the calculation or the measurement may be at fault, since published coordinates are often much less sure than the cell."], "notes_on_the_results": {"notes": ["Relaxed Mo₂S₃: space group P2_1/m, 10 atoms in the primitive cell, 16.47 Å³ per atom, 5.81 g/cm³", "Neighbours: Mo1 has 6 S at 2.32 to 2.60 Å and 4 Mo (2 at 2.76 and 2 at 3.20 Å) [MoS₆ octahedron, uneven bonds, angles 76 to 108°]. Mo2 has 6 S at 2.35 to 2.67 Å and 4 Mo (2 at 2.82 and 2 at 3.20 Å) [MoS₆ octahedron, uneven bonds, angles 77 to 107°]. S1 has 4 Mo (1 at 2.35, 2 at 2.36 and 1 at 2.58 Å). S2 has 3 Mo (1 at 2.32 and 2 at 2.36 Å). S3 has 5 Mo (2 at 2.58, 2 at 2.60 and 1 at 2.67 Å).", "Formation energy: −0.841 eV per atom, from bcc Mo (space group Im-3m) and orthorhombic S₈ (space group Fddd).", "Magnetism: undecided, since the lowest states are too close to rank with confidence. The results here are for one of them, which is ferromagnetic, with a net moment of 0.17 μB per formula unit (μ₀M = 0.024 T). The moments within atomic spheres, whose radii are about 0.4 of each atom's shortest bond and so grow with it, are Mo1 0.10 μB. DFT often gives a metal weak moments that the real one lacks, so these may not be real.", "This is the lowest state found from seven collinear starts. On the structure relaxed from parallel spins, rougher runs with fewer k-points give the states these energies in meV per magnetic atom: parallel, 0; no moments, +2.0. With each relaxed and with the full k-points, the best other state lies 2.9 meV per magnetic atom higher. The atoms that count as magnetic here are half of the Mo.", "Band gap (r²SCAN+rVV10): none, so it is a metal. The density of states at the Fermi level, averaged over about 0.1 eV, is 0.34 per eV per atom. Its spin polarisation is 31%, in favour of the majority spin."]}, "run_times": {"this_calculation": ["r²SCAN+rVV10 single point, 2 runs (10 atoms): 6 s (192 k-points, light settings) and 11 s (60 k-points, spin-polarised) on 4 vCPUs (AMD EPYC).", "r²SCAN+rVV10 single point, 11 runs: from 4 s (10 atoms, 192 k-points, spin-polarised, light settings) to 41 s (10 atoms, 528 k-points, spin-polarised) on 16 vCPUs, summing to 1.8 min.", "r²SCAN+rVV10 relaxation, 2 runs (10 atoms, 7 steps): 12 s (240 k-points, spin-polarised) and 16 s (528 k-points) on 16 vCPUs (AMD EPYC).", "r²SCAN+rVV10 single point with band energies (10 atoms, 528 k-points, bands at 362 k-points, spin-polarised): 15 s on 16 vCPUs (AMD EPYC).", "Together these used 41 vCPU-minutes."]}}